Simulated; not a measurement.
{"formula": "K2AgCuCl4", "space_group": "Imma", "property": "band gap", "method": {"name": "HSE06, without phonons or spin–orbit coupling, but for the values that name the coupling", "program": "dft", "known_error": "In our tests on 80 compounds of Cu or Ag, HSE06 missed the measured gap by 0.35 eV on average, and was usually too narrow."}, "notes": ["The remaining notes are on the crystal's structure and ground state.", "r²SCAN binds monovalent Cu in halides too weakly against divalent Cu and the metal, by 0.3 to 0.5 eV for each Cu atom in our tests against measurement. So it makes the real CuCl, CuBr and CuI unstable, and halides with less Cu too stable."], "caution": "The crystal's structure or ground state is in some doubt; see the notes after the results.", "structure": {"cell": {"a": 8.903, "b": 8.65, "c": 10.727}, "sites": [["K", "4a", 0, 0, 0], ["K", "4c", 0.25, 0.25, 0.25], ["Ag", "4b", 0, 0, 0.5], ["Cu", "4d", 0.25, 0.25, 0.75], ["Cl", "8h", 0, 0.0134, 0.2738], ["Cl", "8i", 0.2459, 0.25, 0.9524]], "relaxed_in": "r²SCAN+rVV10", "starting_structure": "a calculated one from the Alexandria database"}, "values": {"band_gap_eV": 3.84, "gap_type": "direct", "valence_top_at": "Γ", "conduction_bottom_at": "Γ", "least_direct_gap_eV": 3.84, "band_gap_with_spin_orbit_eV": 3.81}, "ground_state": {"method": "r²SCAN+rVV10", "program": "dft", "energy_above_hull_meV_per_atom": 81, "band_gap_eV": 2.47, "magnetic_order": "none"}, "notes_on_the_results": {"notes": ["The gap with spin–orbit coupling is HSE06's, less the 0.03 eV that the coupling takes from the gap in r²SCAN on this structure.", "The remaining notes are on the crystal's structure and ground state.", "The crystal's relaxation moved far from the starting structure."]}, "run_times": {"this_property": ["HSE06 single point with band energies (16 atoms, 3×3×3 k-mesh, bands at 5 k-points): 36 s on 16 vCPUs (Intel Xeon).", "r²SCAN single point, 2 runs (16 atoms): 6 s (3×3×3 k-mesh) and 12 s (108 k-points) on 4 vCPUs (AMD EPYC).", "r²SCAN single point with band energies (16 atoms, 3×3×3 k-mesh, bands at 56 k-points): 18 s on 16 vCPUs (Intel Xeon).", "r²SCAN single point with band energies (16 atoms, 3×3×3 k-mesh, bands at 21 k-points): 13 s on 4 vCPUs (AMD EPYC).", "r²SCAN+SOC single point with band energies (16 atoms, 3×3×3 k-mesh, with a search for the band edges over many further k-points): 35 s on 16 vCPUs (Intel Xeon).", "Together these used 26 vCPU-minutes.", "Of these, the runs added for a study of the band edges with spin–orbit coupling (methods run: r²SCAN, r²SCAN+SOC) used 16 vCPU-minutes.", "A calculation may also rest on runs that weren't added for it."]}}